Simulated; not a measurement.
{"fragment": "Al(CH3)2", "formula": "AlC2H6", "covered_by": "acac*, 4 in the cell, or 2.5 a nm²", "abbreviations": {"acac": "acetylacetonate, C5H7O2"}, "face": "RuAl(100)", "about": "Part of a network of reactions for the thermal atomic layer deposition of RuAl on itself. The slab was cut from the crystal at rev-vdW-DF2's lattice (a = 2.993 Å), and is 8.8 Å thick, with its lowest 57% of atoms held and Al outermost. In rev-vdW-DF2 it had the lowest surface energy of 8 endings of 5 low-index faces that aren't polar, each in its smallest cell, at chemical potentials midway between those of the film's equilibria with its two neighbouring solids. In rev-vdW-DF2's tests of this slab with Cl, CO and an adatom, a finer k-mesh than the energies' moved an energy of adsorption by up to 0.02 eV (0.9%), a wider cell (where the site was the same) by 0.02 eV (0.9%), and more held layers by 0.02 eV (1.2%), where the percentages are of those energies' mean size.", "method": "Plane-wave PAW DFT in our DFT code. rev-vdW-DF2 made the structures and vibrations, from starts that learned potentials proposed, and r²SCAN+rVV10, optB88-vdW and RPBE are single points on those structures. optB88-vdW is close kin to rev-vdW-DF2, so their agreement shows little. RPBE has no dispersion, so it binds large fragments too weakly, to the slab and to each other. A star marks what is adsorbed. Energies are electronic, with no zero-point energy unless they say so. PET-MAD ran with D3 dispersion. The slab is Al72Ru54, with its lowest 72 atoms held, in a cell of 1.61 nm² by 27.5 Å, with a dipole correction. Its k-mesh is 2×2 shifted for structures and 3×3 for energies, which are extrapolated from a Gaussian smearing of 0.2 eV. Each energy had a search for lower electronic states. rev-vdW-DF2's also tested for a magnet, and the other methods have spin only where it found one. In a bond or a structure the slab's atoms are marked (s) and the layer's (l), and z is from the slab's highest atom under the layer alone. Atoms count as bonded within 1.22 times the sum of their covalent radii plus 0.1 Å, and hollows of different stacking aren't told apart. Wavenumbers are with the slab held still, so by the reduced mass the stretch of a bond to one of its atoms is too low, by up to about half where that atom is much the lighter. The layer is held still too, so the stretch of a heavy atom's bond to one of its light atoms can be several times too low. The layer's copies are spectators, and whatever the equation names is added to them. Every structure has that same count, which stay whole on the slab but are arranged anew, and its energy is taken against the layer alone, as its own search arranged it, which needn't be the lowest way. What is added can squeeze the spectators into the rest of a small cell, which can cost more than on a wide face at this coverage. Only a metal atom that is added, bare or in a complex, may bond to spectators, and not if one of its ligands is their like. Any other bond to one counts as another species, and so as another step. Whether such a layer would form, or last at a process's temperature, isn't tested here.", "the_layer_alone_in_rev-vdW-DF2": {"copies_by_their_bonds": {"O to 1 Al (×2)": 3, "C to 1 Al; O to 1 Al (×2)": 1}}, "known_errors": ["Against 9 binding energies of H, O and small molecules on Ru, Rh and Ir, derived from measurements, the mean absolute error was 0.33 eV (29% of the mean size) in rev-vdW-DF2, 0.49 (43%) in r²SCAN+rVV10, 0.33 (29%) in optB88-vdW and 0.29 (25%) in RPBE. In rev-vdW-DF2, all of them were too strong. RPBE's error is mostly that of NH₃ and two alkanes, which it binds too weakly or not at all. In rev-vdW-DF2, 7 differences between them of over 0.2 eV (0.61 on average) were 25% off, and 100% had the right sign. So rev-vdW-DF2 missed our pass mark (0.2 eV and 25%, with differences under 50% off and 85% right in sign). Trends between faces are barely tested. No measured case had a halogen, a precursor or a large ligand, or was on Mo or a compound.", "In all 26 whole reactions that were checked against tabulated enthalpies (of metal halides, carbonyls and RuO₄), all four methods put the way from the gaseous precursor to the film too far uphill, by a mean 1.6 to 1.9 eV a molecule (47% to 57% of the mean size). Their spread doesn't show this error, and how it's shared among the steps is unknown.", "That check is of clean faces. Among spectators only two values were checked, water's binding among O on Ru and CO's barrier to burning among O on Rh (with 0.44 of a layer, against the measured 0.5), and the mean absolute error was 0.18 eV (20% of the mean size) in rev-vdW-DF2, 0.33 (37%) in r²SCAN+rVV10, 0.18 (21%) in optB88-vdW and 0.27 (30%) in RPBE. These are too few for a pass.", "A lower arrangement may exist. A fragment that is no step's reactant has seldom had such a start.", "Of 161 random states and tops on covered faces, a search twice as long from another seed found one lower by over 0.1 eV for 29 (18%), by 1.12 eV at most, and only a higher one for 25. It found one for 1 of the 2 that had none.", "In 14 random cases with no spin in the narrower cells, VASP's r²SCAN+rVV10 gave the saddles' heights over their two ends within 0.008 eV of this program's on average (1.0% of their mean size), and 0.04 eV at worst."], "search": "The learned potential PET-MAD relaxed 68 starts, and then 32 changes to the lowest. Some were set aside, as a spectator broke up (3 starts). Another learned potential relaxed the lowest again. DFT relaxed 4 of the proposed structures.", "reaction": "Al(solid) + 2 CH4(g) → Al(CH3)2* + H2(g)", "its_energy_eV": {"covered": {"rev-vdW-DF2": 0.56, "r²SCAN+rVV10": 0.51, "optB88-vdW": 0.34, "RPBE": 2.08, "range": "1.74 eV, 199% of their mean size (0.22 eV without RPBE)", "signs": "agree"}, "clean": {"rev-vdW-DF2": 0.85, "r²SCAN+rVV10": 0.88, "optB88-vdW": 0.69, "RPBE": 1.46}}, "rise_from_the_clean_face_eV": {"rev-vdW-DF2": -0.28, "r²SCAN+rVV10": -0.37, "optB88-vdW": -0.35, "RPBE": 0.63, "range": "1.00 eV, 245% of their mean size (0.09 eV without RPBE)", "signs": "differ, but only by RPBE's"}, "in_rev-vdW-DF2": {"bonded": "Al to 4 Al and 1 Ru; C to 1 Al; Al to a spectator's O", "bonded_on_the_clean_face": "Al to 4 Al and 1 Ru; C to 1 Al", "bonds_to_the_slab_Å": {"Al1–Ru(s)": [2.58], "Al1–Al(s)": [2.58, 2.74, 2.86, 3.03], "C6–Al(s)": [2.28]}, "own_bonds_Å": {"Al1–C2": 1.99, "C2–H3": 1.1, "C2–H4": 1.11, "C2–H5": 1.1, "Al1–C6": 2.12, "C6–H7": 1.11, "C6–H8": 1.1, "C6–H9": 1.1}, "bader_charge_e": 0.56, "bader_charges_e": {"Al1": 2.17, "C2": -0.7, "H3": -0.02, "H4": -0.05, "H5": 0.01, "C6": -0.85, "H7": 0.01, "H8": 0.0, "H9": -0.01}, "work_function_eV": {"the_layer_alone": 2.97, "with_it": 3.0}, "wavenumbers_cm-1": "91 150 167 188 206 224 230 288 328 444 553 596 630 650 672 1195 1200 1378 1386 1389 1393 2877 2900 2940 2942 2987 3006", "to_the_nearest_spectators_Å": ["Al1–O(l) 1.92", "H4–H(l) 2.14", "H9–H(l) 2.22"], "structure_Å": "Al1 0.00 0.00 1.52; C2 0.89 -1.32 2.73; H3 0.47 -1.33 3.75; H4 0.75 -2.34 2.33; H5 1.98 -1.18 2.80; C6 -1.99 -0.10 2.25; H7 -1.75 0.61 3.06; H8 -2.06 -1.11 2.67; H9 -3.03 0.19 1.98; Ru(s) 0.22 0.01 -1.04; Al(s) 0.24 2.28 0.02; Al(s) 2.49 0.00 -0.20; Al(s) -2.06 0.00 -0.03; Al(s) 0.27 -2.27 -0.20; O(l) 0.26 1.84 1.97; H(l) 1.15 -4.17 3.38; H(l) -4.60 -1.15 2.80"}, "notes": ["Some of the clean face's values are from a cell of another width."], "run_times": ["a search for a fragment's layers with the learned potential PET-MAD (266 atoms): 10,473 s on 16 vCPUs (AMD EPYC).", "anneals by molecular dynamics, and relaxations with a learned potential, and not DFT (182 atoms): 135 s on one shared H100.", "relaxations with a learned potential, and not DFT, 2 runs (182 to 191 atoms): 2 to 3 s each on one shared H100.", "rev-vdW-DF2 relaxation of a slab in our DFT code, 8 runs (182 to 191 atoms): 613 to 3,311 s each on 16 vCPUs (AMD EPYC, Intel Xeon).", "rev-vdW-DF2 single point on a slab in our DFT code, with a search for lower electronic states, 4 runs (182 to 191 atoms): 48 to 1,594 s each on 16 vCPUs (AMD EPYC, Intel Xeon).", "a search for a fragment's poses with the learned potential PET-MAD (135 atoms): 609 s on 16 vCPUs (Intel Xeon).", "a search for a fragment's poses among spectators with the learned potential PET-MAD (191 atoms): 2,367 s on 16 vCPUs (Intel Xeon).", "r²SCAN+rVV10 single point on a slab in our DFT code, with a search for lower electronic states, 2 runs (182 to 191 atoms): 230 to 382 s each on 16 vCPUs (AMD EPYC).", "optB88-vdW single point on a slab in our DFT code, with a search for lower electronic states, 2 runs (182 to 191 atoms): 111 to 203 s each on 16 vCPUs (AMD EPYC, Intel Xeon).", "RPBE single point on a slab in our DFT code, with a search for lower electronic states, 2 runs (182 to 191 atoms): 90 to 185 s each on 16 vCPUs (AMD EPYC, Intel Xeon).", "rev-vdW-DF2 force constants of an adsorbate by finite differences in our DFT code, 2 runs (191 atoms): 1,060 to 1,310 s each on 16 vCPUs (Intel Xeon)."]}